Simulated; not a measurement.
{"formula": "TlLuSe2", "space_group": "R-3m", "property": "surface energy and band edges", "of": {"face": "(1 0 -1 4)", "termination": "Se, with TlLu at 0.19 Å beneath it as cut"}, "method": {"name": "r²SCAN+rVV10 on a slab, with HSE06 for the band edges that are marked so", "program": "dft", "known_error": "In our tests on ten faces, ionisation energies were on average 0.4 eV off in HSE06 and 0.8 in r²SCAN, and up to 1.1 and 1.7 too low (MgO), and seven faces' affinities 0.3 and 0.4 eV off on average, and up to 0.9 and 1.2; the surface energy is untested."}, "notes": ["The cut breaks 5.5 Lu–Se (2.81 Å) and 5.5 Tl–Se (3.28 Å) bonds per nm², for the two new faces together.", "The slab is bare and stoichiometric. A learned potential (PET-OMat) chose its cut and starting positions, from which r²SCAN+rVV10 relaxed it, with its middle held. A reconstruction may have been missed.", "The remaining notes are on the crystal's structure and ground state.", "The gap in r²SCAN+rVV10 is typically 20 to 30% too narrow, by our tests.", "With spin–orbit coupling a gap in r²SCAN+rVV10 is usually too narrow, so it needn't be nearer the real one than the gap without."], "values": {"surface_energy_J_per_m2": 0.52, "ionisation_energy_eV": 4.16, "electron_affinity_eV": 2.96, "ionisation_energy_hse06_eV": 4.22, "electron_affinity_hse06_eV": 2.76, "gap_at_face_eV": 1.2, "tensile_surface_stress_averaged_over_directions_N_per_m": 0.5, "outer_atoms_move_out_from_slab_middle_A": {"Se": -0.02}}, "structure": {"cell": {"a": 4.051, "c": 23.132}, "sites": [["Tl", "3a", 0, 0, 0], ["Lu", "3b", 0, 0, 0.5], ["Se", "6c", 0, 0, 0.234]], "relaxed_in": "r²SCAN+rVV10", "starting_structure": "a calculated one from the Materials Project", "slab": {"atoms": 28, "thickness_A": 21.0, "surface_cell": {"a": 4.05, "b": 9.02, "gamma": 90.0}}}, "ground_state": {"method": "r²SCAN+rVV10", "program": "dft", "energy_above_hull_meV_per_atom": 0, "magnetic_order": "none"}, "notes_on_the_results": {"notes": ["The values leave out spin–orbit coupling, which takes the crystal's gap from 1.20 to 1.02 eV, and can move both band edges."]}, "run_times": {"this_property": ["The learned potential PET-OMat, first guess at the structure, which DFT may not use (4 atoms): 6 s on 4 vCPUs (AMD EPYC).", "The learned potential PET-OMat, screening and relaxations of candidate slabs, 3 runs (at most 128 atoms): from 25 s (1 face) to 2.6 min (13 faces) on 16 vCPUs, summing to 3.6 min.", "r²SCAN+rVV10 relaxation in a fixed cell, 6 runs (cell with vacuum): from 15 s to 22 s (both of those: 20 atoms, 8 k-points, 4 steps) on 16 vCPUs (AMD EPYC), summing to 1.9 min.", "r²SCAN+rVV10 single point, 9 runs: from 7 s (4 atoms, 120 k-points) to 32 s (20 atoms, 15 k-points, cell with vacuum) on 4 vCPUs (AMD EPYC), summing to 2.9 min.", "r²SCAN+rVV10 single point, 3 runs (15 k-points, cell with vacuum): from 11 s (24 atoms) to 20 s (28 atoms) on 16 vCPUs, summing to 44 s.", "r²SCAN+rVV10 single point with band energies, 3 runs (15 k-points, cell with vacuum): from 28 s (24 atoms, bands at 26 k-points) to 35 s (28 atoms, bands at 26 k-points) on 16 vCPUs (AMD EPYC), summing to 91 s.", "r²SCAN+rVV10 single point with band energies, 2 runs (4 atoms, bands at 1 k-point): 3 s (64 k-points) and 4 s (196 k-points) on 4 vCPUs (AMD EPYC).", "HSE06 single point with band energies (4 atoms, 196 k-points, bands at 2 k-points): 19 s on 16 vCPUs (AMD EPYC).", "HSE06 single point, 3 runs (6 k-points, cell with vacuum): from 23 s to 33 s (both of those: 20 atoms) on 16 vCPUs (AMD EPYC), summing to 88 s.", "Together these used 2.8 vCPU-hours.", "These runs were for 3 cuts of its faces together."]}}